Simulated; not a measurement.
{"formula": "Cs3RbV2Br9", "space_group": "C2/m", "property": "relaxed structure and formation energy", "method": {"name": "r²SCAN+U+rVV10 (U = 1 eV on V)", "program": "dft", "known_error": "On oxides and halides with a U in our tests, it missed measured formation enthalpies by 0.03 eV per atom and volumes by 2% on average. Its competing phases and elements may have used any of our builds. Put on one zero, their energies agreed within 0.13 meV per atom in nine of ten, but about one magnetic run in fifty ended in another state."}, "notes": ["A learned potential took the relaxation's first steps, and DFT finished it. No distortion of lower symmetry was looked for, except any that an order of spins or orbitals brings, so the crystal may be unstable against one.", "The hull is built from a list of measured and predicted phases of these elements, in the same method. Most of those were relaxed by a learned potential and then loosely by DFT, which in a few left the potential's cell as it was.", "The energies of the metals with a U, and of O₂, F₂ and Cl₂, each have a shift that is fitted to measured formation enthalpies.", "A label such as Cs1 counts that element's sites, in the structure's order.", "The formation energy is relative to bcc Cs, bcc Rb, V's fitted energy and solid Br₂.", "Our list of phases has no other structure of this formula, so none was compared.", "Its gap is called direct or indirect in the zone of the magnetic cell, which is twice as large as the crystal's primitive cell and folds its bands.", "In our tests on five chlorides and bromides, the gap in r²SCAN with a U was up to 1.5 eV too narrow.", "r²SCAN+U+rVV10 can choose the wrong magnetic order, or give one to a crystal that really has none.", "With a U, an order of the d orbitals can distort a crystal far more than it really does."], "caution": "Some of these results are doubtful; see the notes after them.", "values": {"formation_energy_eV_per_atom": -1.594, "energy_above_hull_meV_per_atom": 73, "band_gap_eV": 0.14, "gap_is_direct": true, "least_direct_gap_eV": 0.14, "density_g_per_cm3": 4.14, "volume_Å3_per_atom": 34.87, "magnetic_order": "antiferromagnetic", "kind_of_order_is_decided_in_this_method": true, "net_moment_μB_per_formula_unit": 0.0, "dimensions_of_bonding": 3, "is_polar": false, "nearest_neighbours_Å": {"V–Br": 2.52, "Rb–Br": 3.19, "Cs–Br": 3.77}, "neighbours": {"Cs1": "12 Br at 3.77 to 3.85 Å [CsBr₁₂ cuboctahedron]", "Cs2": "9 Br at 3.79 to 3.85 Å", "Rb": "6 Br (2 at 3.19 and 4 at 3.20 Å) [RbBr₆ octahedron, angles 78 to 102°]", "V": "6 Br at 2.52 to 2.72 Å [VBr₆ octahedron]", "Br1 and Br2": "2 V at 2.65 to 2.72 Å (180° apart) and 4 Cs at 3.79 to 3.85 Å", "Br3 and Br4": "1 V at 2.52 to 2.53 Å, 1 Rb at 3.19 to 3.20 Å and 3 Cs at 3.77 to 3.85 Å"}, "lowest_mixture_of_other_formulas": [{"formula": "Cs3V2Br9", "space_group": "P6_3/mmc", "share_of_atoms": 0.467, "formation_energy_eV_per_atom": -1.555, "structure_is_by_analogy": true}, {"formula": "CsVBr3", "space_group": "P6_3/mmc", "share_of_atoms": 0.333, "formation_energy_eV_per_atom": -1.617, "structure_is_from": "the Materials Project"}, {"formula": "RbBr", "space_group": "Pm-3m", "share_of_atoms": 0.133, "formation_energy_eV_per_atom": -1.985, "structure_is_from": "the Materials Project"}, {"formula": "CsBr", "space_group": "Pm-3m", "share_of_atoms": 0.067, "formation_energy_eV_per_atom": -2.06, "structure_is_from": "the Materials Project"}], "energy_above_that_mixture_meV_per_atom": 73}, "structure": {"cell": {"a": 13.169, "b": 7.695, "c": 10.323, "beta": 90.4}, "sites": [["Cs", "2a", 0, 0, 0], ["Cs", "4i", 0.3321, 0, 0.2994], ["Rb", "2c", 0, 0, 0.5], ["V", "4i", 0.3354, 0, 0.8504], ["Br", "2b", 0, 0.5, 0], ["Br", "4e", 0.25, 0.25, 0], ["Br", "4i", 0.1765, 0, 0.7138], ["Br", "8j", 0.0871, 0.2641, 0.2886]], "relaxed_in": "r²SCAN+U+rVV10 (U = 1 eV on V)", "before_relaxation": {"source": "a calculated one from the Alexandria database", "space_group": "P-3m1", "cell": {"a": 7.771, "c": 10.679}, "sites": [["Cs", "1a", 0, 0, 0], ["Cs", "2d", "1/3", "2/3", 0.2828], ["Rb", "1b", 0, 0, 0.5], ["V", "2d", "1/3", "2/3", 0.8514], ["Br", "3e", 0.5, 0, 0], ["Br", "6i", 0.1776, 0.8224, 0.718]]}}, "notes_on_the_results": {"notes": ["The crystal's relaxation began in space group P-3m1 with 15 atoms in the primitive cell, and didn't keep that symmetry.", "Through its 6 Br, V shares corners with 3 V (V–Br–V 180°). That count leaves out Cs and Rb.", "The RbBr in the mixture lies 3 meV per atom below its usual form, which is in space group Fm-3m (COD 9009737).", "Occupations of the d shells' natural orbitals, out of 1 for each spin, with U = 1 eV on V: V, majority 0.99 × 2, 0.59, 0.24, 0.22 and minority 0.17 × 2, 0.05 × 3.", "The electrons with a U may settle in several states, and this is the lowest that a search found in this cell. The orbitals with a U have less symmetry than the starting structure, and the atoms were free to follow."]}, "run_times": {"relaxation_and_ground_state": ["The learned potential PET-OMat, first guess at the structure, which DFT may not use (15 atoms): 7 s on 4 vCPUs (Intel Xeon).", "r²SCAN+U+rVV10 single point, 5 runs (15 atoms): from 11 s (36 k-points, light settings) to 28 s (18 k-points, spin-polarised) on 4 vCPUs (Intel Xeon), summing to 1.8 min.", "r²SCAN+U+rVV10 single point, 16 runs (spin-polarised): from 6 s (15 atoms, 36 k-points, light settings) to 2.9 min (30 atoms, 144 k-points) on 16 vCPUs, summing to 9.7 min.", "r²SCAN+U+rVV10 search for the lowest filling of the orbitals, 2 runs (spin-polarised, light settings): 2.2 min (30 atoms, 4 k-points) and 8.6 min (15 atoms, 9 k-points) on 4 vCPUs (Intel Xeon).", "r²SCAN+U+rVV10 relaxation, 2 runs (spin-polarised): 54 s (15 atoms, 100 k-points, 7 steps) and 73 s (30 atoms, 24 k-points, 5 steps) on 16 vCPUs (Intel Xeon).", "r²SCAN+U+rVV10 single point with band energies, 2 runs (30 atoms, 144 k-points, spin-polarised): 2.1 min (bands at 23 k-points) and 2.8 min (bands at 75 k-points) on 16 vCPUs (Intel Xeon).", "Together these used 5.3 vCPU-hours."]}}